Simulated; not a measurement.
{"subject": "A step of wet etching: the Si–O bond of Si(OH)₂–O in the ring Si(OH)₂O(SiH₂O)₂, attacked in water by OH⁻ with N(CH₃)₄⁺, with 3 further water molecules", "context": "The cluster is a free molecule that stands for one site of strained SiO₂, with no lattice to hold it. The etchant is met in concentrated TMAH. Clusters and etchants are crossed systematically, so this needn't be a workable etch, and one step's rate isn't a film's etch rate.", "cluster_smiles": "O[Si:1]1(O)O[SiH2]O[SiH2][O:2]1", "etchant_smiles": "[OH-:3].C[N+](C)(C)C", "numbered_atoms": "1 is the centre, 2 leaves it, and 3 or an atom like it attacks. Protons on N, O, S and halogens are free to move, so the names are of the starting forms.", "total_charge": 0, "method": {"search": "A learned potential (OrbMol-v2), with a correction for the solvent that we fitted to DFT, searched at random for the complexes, intermediates and saddles, with protons passing directly or by way of the other molecules. It kept only paths on which the named etchant breaks the named bond, though a water may bind the centre too, and which leave the cluster's other bonds whole. So an attack by another of the molecules, on another bond or on a capping group may be faster. Most of that search ran on a quicker network that we taught to copy the potential, which then refined the lowest. All structures are closed shells, so no path by way of radicals, or of the solid's own electrons and holes, was searched.", "structures_and_vibrations": "B3LYP-D4 in PySCF, in a C-PCM continuum of water with SMD's radii (but at least 2 Å for metals), then converged the lowest candidates, followed each saddle downhill to both its ends by relaxations in short steps, and gave the vibrations, by differences of its forces. Its basis is def2-SVP on H to F, and def2-TZVP on heavier atoms without the main groups' f functions, with diffuse functions on N, chalcogens and halogens. Every structure, vibration and energy here is from DFT or beyond. ", "energies": "Final energies are single points by PySCF, in the def2-TZVPD basis with density fitting, in SMD's continuum of water at 25 °C, with SMD18's radii for Br and I and at least 2 Å for each metal. Elements past Kr have def2's scalar-relativistic core potentials, and there is no other relativity, no spin–orbit coupling and no counterpoise correction. The second continuum is C-PCM, with 1.2 times the van der Waals radii (1.32 Å for H, and at least 2.4 Å for metals) and no surface tensions. The values in a vacuum are on the same structures. There most ions with two or more negative charges don't bind their last electrons, which only the basis holds in. CCSD(T) is a composite estimate of its basis limit in a vacuum, with ωB97M-V's solvation energy added: Hartree–Fock in quadruple zeta, MP2's correlation extrapolated from triple and quadruple zeta (both by PySCF), and Psi4's DLPNO-CCSD(T) less its local MP2 in triple zeta, with its normal cut-offs, but for a tight one on pairs and looser ones on triples. The bases are jun-cc-pV(n+d)Z for H, B to F and Al to Cl, cc-pwCVnZ for the d block, and aug-cc-pwCVnZ less its highest diffuse shell for the heavier p block, with core potentials from Cu on. The d block's outer cores and the heavier p block's d shells are correlated, and other cores are frozen. On 14 small reactions of ours, the local approximation was 0.014 eV (0.6% of their mean size) from canonical CCSD(T) on average, and at most 0.04 eV (3%), and bound every complex a little too weakly.", "charges_and_bond_orders": "Charges, Wiberg's bond orders (both in intrinsic atomic orbitals) and frontier levels are ωB97M-V's in SMD. Atoms are numbered by their lines in that point's own structure, and angles are in degrees.", "free_energies": "A free energy adds to each method's energy the zero-point and thermal terms of a rigid rotor and harmonic oscillator, with Grimme's free-rotor entropy for soft modes, at 1 mol/L. Each state is the lowest arrangement that was found for it, with no symmetry number or entropy of conformers, so values are for one bond. Changes of conformer and of hydrogen bonds, the moves of protons away from an intermediate's centre or within the reactants' and products' complexes, and a metal's uptake of water are all taken to be fast.", "barriers_and_rates": "The barrier is the largest rise in free energy along the path, from the separate reactants, their complex, or any intermediate that is reached before that rise's top. B3LYP-D4, with estimated thermal terms, judges which minima off the path are so reached. But where such a minimum seemed deep enough to raise the barrier, and its way in lay within about 30 kJ/mol of that top, ωB97M-V at 25 °C settles it for all methods. Every method's barrier is along the path that is lowest by ωB97M-V, which needn't be its own lowest. Rates are Eyring's, with no tunnelling or recrossing. The continuum is that of pure water at 25 °C at every temperature, which is a rough stand-in for a hot or concentrated bath, and its own entropy is counted in the energy. Bringing molecules together costs a gas's entropy here, so a barrier from the separate reactants probably grows too fast with temperature, by roughly 15 kJ/mol in 100 K, and these rates give no reliable activation energy."}, "known_errors": "These calculations missed their check against measurements, in every method. On 31 measured rates of molecules in water, ωB97M-V's barriers are 13 kJ/mol (17%) off on average, which is over a hundredfold in rate. It orders 49 of 53 clearly different pairs of molecules' rates rightly, but its differences are about as far off as the measured ones are large. Against 19 etch rates of Si, Ge and their compounds, each taken as one site's barrier, it's 27 kJ/mol (30%) off, and orders only 16 of 21 clear pairs rightly, so it doesn't predict selectivities. Its 22 activation energies are 30 kJ/mol (51%) too low on average. No molecule tested an oxidation, fluoride's attack on Si, or any bond of Si or Ge but Si–O, and nothing tested HfO₂, ZrO₂, a low-k film or any III–V compound but AlN. For Si–O bonds, ωB97M-V's barriers are 13 kJ/mol (19%) too high on average for four methylsiloxanes with H₃O⁺ and OH⁻, but 30 (30%) too low against six etch rates of silica. Water's own path also runs in such a bath, so a barrier above water's doesn't mean that this etchant slows the step. In our own tests, three new searches in place of the one, with an earlier and less thorough way of following them up, moved 102 barriers by 4 kJ/mol (6%) on average, 13 of them by over 10, and by at most 26. Converging and vibrating the structures again in a triple-zeta basis on every atom moved 21 smaller cases' barriers by 1.2 kJ/mol (1.4%) on average, and by at most 4. The forces leave out the grid's response. Adding it, on a finer grid, moved 34 structures' free energies by 0.3 kJ/mol on average (0.4% of a typical barrier), and by at most 3.", "separate_reactants": {"about": "The zero of every level is the cluster alone at 1 mol/L, and the etchant together with its waters at 1 mol/L, each in the continuum. That leaves out the coming together of C₄H₁₂N⁺ and OH⁻ from a dilute bath, whose free energy is +6 kJ/mol by ωB97M-V at 1 mol/L, from three waters round each.", "cluster": {"centre": "Si2", "centre's_charge": 1.96, "centre's_neighbours": [{"atoms": "Si2–O8", "group": "O(Si), which leaves", "length_ang": 1.639, "bond_order": 0.71, "charge": -1.02, "hydrogen_bonds_accepted": 0}, {"atoms": "Si2–O1", "group": "OH", "length_ang": 1.625, "bond_order": 0.77, "charge": -0.91, "hydrogen_bonds_accepted": 0, "angle_from_the_leaving_atom": 112}, {"atoms": "Si2–O3", "group": "OH", "length_ang": 1.625, "bond_order": 0.77, "charge": -0.91, "hydrogen_bonds_accepted": 0, "angle_from_the_leaving_atom": 112}, {"atoms": "Si2–O4", "group": "O(Si)", "length_ang": 1.639, "bond_order": 0.71, "charge": -1.02, "hydrogen_bonds_accepted": 0, "angle_from_the_leaving_atom": 106}], "highest_filled_eV": -10.869, "lowest_empty_eV": 0.649}, "etchant_with_its_waters": {"molecules": "C₄H₁₂N⁺ + OH⁻ + 3 H₂O", "highest_filled_eV": -9.823}}, "mechanism": "associative: the centre takes a new group, and the bond breaks afterwards", "lowest_path_found": [{"point": "the reactants' complex", "molecules": "Si₃H₅O₅⁻ + C₄H₁₂N⁺ + 4 H₂O", "free_energy_at_25_C_kJ_per_mol": {"ωB97M-V": -24.8, "PBE0-D3(BJ)": -26.8, "r²SCAN-D4": -27.9, "LC-ωPBE-D3(BJ)": -22.1, "ωB97M-V in C-PCM": -33.5}, "energy_without_thermal_terms_by_ωB97M-V_kJ_per_mol": -99.8, "centre": "Si2", "centre's_charge": 1.86, "centre's_neighbours": [{"atoms": "Si2–O8", "group": "O(Si), which leaves", "length_ang": 1.672, "bond_order": 0.64, "charge": -1.03, "hydrogen_bonds_accepted": 0}, {"atoms": "Si2–O1", "group": "OH", "length_ang": 1.645, "bond_order": 0.74, "charge": -0.94, "hydrogen_bonds_accepted": 0, "angle_from_the_leaving_atom": 108}, {"atoms": "Si2–O3", "group": "O", "length_ang": 1.578, "bond_order": 0.98, "charge": -1.08, "hydrogen_bonds_accepted": 2, "angle_from_the_leaving_atom": 111}, {"atoms": "Si2–O4", "group": "O(Si)", "length_ang": 1.663, "bond_order": 0.67, "charge": -1.02, "hydrogen_bonds_accepted": 0, "angle_from_the_leaving_atom": 103}]}, {"point": "saddle 1", "what": "Between the two ends of its descents, Si2–O9 forms, H19 moves from O17 to O3 and H42 moves from O9 to O17.", "unstable_mode_per_cm": "230i", "that_mode_mostly_changes": ["O17–H42", "Si2–O9", "O9–H42"], "free_energy_at_25_C_kJ_per_mol": {"ωB97M-V": 31.2, "PBE0-D3(BJ)": 32.6, "r²SCAN-D4": 26.1, "LC-ωPBE-D3(BJ)": 33.3, "ωB97M-V in C-PCM": 24.2}, "energy_without_thermal_terms_by_ωB97M-V_kJ_per_mol": -43.4, "centre": "Si2", "centre's_charge": 1.86, "centre's_neighbours": [{"atoms": "Si2–O8", "group": "O(Si), which leaves", "length_ang": 1.676, "bond_order": 0.64, "charge": -1.01, "hydrogen_bonds_accepted": 1}, {"atoms": "Si2–O1", "group": "OH", "length_ang": 1.662, "bond_order": 0.73, "charge": -0.91, "hydrogen_bonds_accepted": 0, "angle_from_the_leaving_atom": 117}, {"atoms": "Si2–O3", "group": "OH", "length_ang": 1.641, "bond_order": 0.77, "charge": -0.93, "hydrogen_bonds_accepted": 0, "angle_from_the_leaving_atom": 118}, {"atoms": "Si2–O4", "group": "O(Si)", "length_ang": 1.707, "bond_order": 0.6, "charge": -1.03, "hydrogen_bonds_accepted": 0, "angle_from_the_leaving_atom": 98}, {"atoms": "Si2–O9", "group": "OH₂", "length_ang": 2.118, "bond_order": 0.3, "charge": -0.78, "hydrogen_bonds_accepted": 0, "angle_from_the_leaving_atom": 84}], "other_changing_bonds": [{"atoms": "O9–H42", "length_ang": 1.094, "bond_order": 0.55}, {"atoms": "O17–H42", "length_ang": 1.366, "bond_order": 0.3}]}, {"point": "intermediate 1", "what": "an adduct", "molecules": "Si₃H₇O₆⁻ + C₄H₁₂N⁺ + 3 H₂O", "free_energy_at_25_C_kJ_per_mol": {"ωB97M-V": -12.9, "PBE0-D3(BJ)": -7.2, "r²SCAN-D4": -8.8, "LC-ωPBE-D3(BJ)": -10.3, "ωB97M-V in C-PCM": -17.2}, "energy_without_thermal_terms_by_ωB97M-V_kJ_per_mol": -90.2, "centre": "Si2", "centre's_charge": 1.85, "centre's_neighbours": [{"atoms": "Si2–O8", "group": "O(Si), which leaves", "length_ang": 1.683, "bond_order": 0.64, "charge": -1.02, "hydrogen_bonds_accepted": 0}, {"atoms": "Si2–O1", "group": "OH", "length_ang": 1.694, "bond_order": 0.66, "charge": -0.88, "hydrogen_bonds_accepted": 1, "angle_from_the_leaving_atom": 120}, {"atoms": "Si2–O3", "group": "OH", "length_ang": 1.687, "bond_order": 0.69, "charge": -0.92, "hydrogen_bonds_accepted": 0, "angle_from_the_leaving_atom": 119}, {"atoms": "Si2–O4", "group": "O(Si)", "length_ang": 1.805, "bond_order": 0.52, "charge": -1.04, "hydrogen_bonds_accepted": 0, "angle_from_the_leaving_atom": 93}, {"atoms": "Si2–O16", "group": "OH", "length_ang": 1.76, "bond_order": 0.55, "charge": -0.9, "hydrogen_bonds_accepted": 1, "angle_from_the_leaving_atom": 88}]}, {"point": "saddle 2", "what": "Between the two ends of its descents, Si2–O8 breaks.", "unstable_mode_per_cm": "197i", "that_mode_mostly_changes": ["Si2–O8"], "free_energy_at_25_C_kJ_per_mol": {"ωB97M-V": 8.7, "PBE0-D3(BJ)": 15.8, "r²SCAN-D4": 10.8, "LC-ωPBE-D3(BJ)": 15.0, "ωB97M-V in C-PCM": 1.5}, "energy_without_thermal_terms_by_ωB97M-V_kJ_per_mol": -68.7, "centre": "Si2", "centre's_charge": 1.88, "centre's_neighbours": [{"atoms": "Si2–O8", "group": "O(Si), which leaves", "length_ang": 2.243, "bond_order": 0.26, "charge": -1.05, "hydrogen_bonds_accepted": 1}, {"atoms": "Si2–O1", "group": "OH", "length_ang": 1.7, "bond_order": 0.63, "charge": -0.9, "hydrogen_bonds_accepted": 1, "angle_from_the_leaving_atom": 175}, {"atoms": "Si2–O3", "group": "OH", "length_ang": 1.649, "bond_order": 0.72, "charge": -0.88, "hydrogen_bonds_accepted": 1, "angle_from_the_leaving_atom": 84}, {"atoms": "Si2–O4", "group": "O(Si)", "length_ang": 1.647, "bond_order": 0.68, "charge": -1.01, "hydrogen_bonds_accepted": 0, "angle_from_the_leaving_atom": 86}, {"atoms": "Si2–O9", "group": "OH", "length_ang": 1.658, "bond_order": 0.74, "charge": -0.91, "hydrogen_bonds_accepted": 0, "angle_from_the_leaving_atom": 80}]}, {"point": "the products' complex", "molecules": "Si₃H₇O₆⁻ + C₄H₁₂N⁺ + 3 H₂O", "free_energy_at_25_C_kJ_per_mol": {"ωB97M-V": -33.5, "PBE0-D3(BJ)": -37.6, "r²SCAN-D4": -39.9, "LC-ωPBE-D3(BJ)": -31.7, "ωB97M-V in C-PCM": -41.1}, "energy_without_thermal_terms_by_ωB97M-V_kJ_per_mol": -106.3, "centre": "Si2", "centre's_charge": 1.93, "centre's_neighbours": [{"atoms": "Si2–O8", "group": "O(Si), which leaves", "length_ang": 3.509, "bond_order": 0, "charge": -1.04, "hydrogen_bonds_accepted": 3}, {"atoms": "Si2–O1", "group": "OH", "length_ang": 1.634, "bond_order": 0.76, "charge": -0.91, "hydrogen_bonds_accepted": 0}, {"atoms": "Si2–O3", "group": "OH", "length_ang": 1.627, "bond_order": 0.75, "charge": -0.92, "hydrogen_bonds_accepted": 1}, {"atoms": "Si2–O4", "group": "O(Si)", "length_ang": 1.637, "bond_order": 0.7, "charge": -1.02, "hydrogen_bonds_accepted": 0}, {"atoms": "Si2–O9", "group": "OH", "length_ang": 1.631, "bond_order": 0.77, "charge": -0.94, "hydrogen_bonds_accepted": 0}]}], "barrier": {"at_25_C_kJ_per_mol": {"ωB97M-V": 55.9, "PBE0-D3(BJ)": 59.4, "r²SCAN-D4": 54.0, "LC-ωPBE-D3(BJ)": 55.4, "ωB97M-V in C-PCM": 57.6}, "range_over_the_methods_kJ_per_mol": 5.4, "that_range_as_percent_of_ωB97M-V's_barrier": 10, "by_ωB97M-V_it_runs": "from the reactants' complex to saddle 1", "its_parts_by_ωB97M-V_kJ_per_mol": {"energy_in_a_vacuum": 9.5, "the_continuum": 46.9, "zero_point_energy": -5.8, "thermal_enthalpy": -3.6, "minus_T_times_entropy": 8.9}, "the_same_rise_by_the_structures'_B3LYP-D4_kJ_per_mol": 71.7}, "rates": [{"celsius": 25, "barrier_by_ωB97M-V_kJ_per_mol": 55.9, "log10_of_the_rate_per_second_with_1_mol_per_L_of_etchant_with_its_parts_together": {"ωB97M-V": 3.0, "PBE0-D3(BJ)": 2.4, "r²SCAN-D4": 3.3, "LC-ωPBE-D3(BJ)": 3.1, "ωB97M-V in C-PCM": 2.7}}, {"celsius": 80, "barrier_by_ωB97M-V_kJ_per_mol": 57.3, "log10_of_the_rate_per_second_with_1_mol_per_L_of_etchant_with_its_parts_together": {"ωB97M-V": 4.4, "PBE0-D3(BJ)": 3.9, "r²SCAN-D4": 4.7, "LC-ωPBE-D3(BJ)": 4.5, "ωB97M-V in C-PCM": 4.1}}], "net_reaction": {"about": "That bond's reaction with the neutral reagent, between separate molecules in the continuum with no explicit water, each at 1 mol/L but for water, which is pure. Against eight measured equilibria, ωB97M-V's net reactions are 28 kJ/mol (109%) too favourable for the four in which HF replaces a borate's OH, and 6 (47%) off on average for the rest.", "smiles": "O + O[Si]1(O)O[SiH2]O[SiH2]O1 >> O[SiH2]O[SiH2]O[Si](O)(O)O", "free_energy_at_25_C_kJ_per_mol": {"ωB97M-V": 13.3, "PBE0-D3(BJ)": 10.5, "r²SCAN-D4": 8.9, "LC-ωPBE-D3(BJ)": 15.4, "CCSD(T)": 15.5, "ωB97M-V in C-PCM": 12.3}, "energy_without_thermal_terms_by_ωB97M-V_kJ_per_mol": -15.0}, "starts_in_the_search": 9039, "series": ["Si(OH)₂ in a ring of O and SiH₂, in which what changes is the ring's size", "Si(OH)₂–O in the ring Si(OH)₂O(SiH₂O)₂ with each etchant"], "structures_ang": {"the separate cluster": ["O 1.630 1.634 1.408", "Si 0.317 0.715 1.139", "O -0.512 0.855 2.529", "O 0.708 -0.841 0.806", "Si 0.437 -1.855 -0.472", "O -0.431 -0.987 -1.577", "Si -1.015 0.557 -1.584", "O -0.547 1.238 -0.152", "H 2.289 1.741 0.706", "H -1.347 0.377 2.639", "H -0.353 -3.014 -0.019", "H 1.727 -2.257 -1.061", "H -0.416 1.307 -2.703", "H -2.487 0.531 -1.656"], "the reactants' complex": ["O -0.901 1.048 3.300", "Si -0.714 0.365 1.815", "O 0.763 0.393 1.261", "O -1.357 -1.161 1.971", "Si -2.719 -1.908 1.446", "O -3.539 -0.832 0.496", "Si -3.222 0.744 0.106", "O -1.771 1.122 0.764", "O 1.252 2.257 -0.512", "C 1.963 -1.045 -2.218", "N 0.697 -1.821 -2.013", "C 0.544 -2.829 -3.111", "C 0.753 -2.526 -0.690", "C -0.471 -0.882 -2.030", "O 0.764 3.204 3.504", "O 2.692 1.348 2.767", "O 0.170 4.256 1.004", "H 1.054 1.502 0.128", "H 0.733 2.056 -1.304", "H -2.369 -3.094 0.640", "H -3.568 -2.282 2.596", "H -3.157 0.873 -1.364", "H -4.285 1.603 0.667", "H 0.564 3.580 0.394", "H 1.902 -0.530 -3.184", "H 2.805 -1.746 -2.211", "H 2.061 -0.318 -1.404", "H 1.402 -3.511 -3.079", "H 0.512 -2.298 -4.069", "H -0.389 -3.381 -2.948", "H 1.621 -3.195 -0.691", "H -0.172 -3.099 -0.564", "H 0.845 -1.771 0.099", "H -1.385 -1.461 -1.853", "H -0.327 -0.139 -1.240", "H -0.511 -0.394 -3.010", "H 1.561 2.657 3.308", "H 0.565 3.650 2.646", "H 1.982 0.947 2.172", "H 3.376 1.675 2.163", "H 0.624 5.084 0.792", "H -0.347 1.857 3.456"], "saddle 1": ["O 1.918 -1.252 3.383", "Si 1.042 -0.732 2.070", "O 0.446 0.792 1.945", "O -0.419 -1.422 2.619", "Si -1.252 -2.790 2.382", "O -0.629 -3.519 1.028", "Si 0.642 -3.052 0.090", "O 1.211 -1.618 0.657", "O 2.892 0.129 1.501", "C -2.906 0.712 -2.364", "N -2.021 0.810 -1.159", "C -2.148 2.175 -0.554", "C -0.596 0.576 -1.564", "C -2.430 -0.222 -0.153", "O 2.529 2.198 -1.850", "O 2.583 -0.577 -1.752", "O 2.209 2.346 0.731", "H 2.842 -0.964 3.356", "H 1.024 1.494 1.530", "H -1.107 -3.725 3.521", "H -2.681 -2.494 2.142", "H 0.187 -2.867 -1.301", "H 1.703 -4.078 0.170", "H 3.355 -0.369 0.811", "H -2.801 -0.292 -2.792", "H -2.592 1.471 -3.090", "H -3.942 0.887 -2.050", "H -1.846 2.917 -1.303", "H -1.491 2.229 0.322", "H -3.193 2.330 -0.260", "H -0.313 1.337 -2.300", "H 0.034 0.654 -0.673", "H -0.518 -0.426 -1.999", "H -3.475 -0.042 0.127", "H -2.324 -1.214 -0.608", "H -1.779 -0.128 0.722", "H 2.435 2.335 -0.849", "H 3.402 2.553 -2.075", "H 2.083 -0.777 -0.942", "H 2.572 0.408 -1.814", "H 2.632 3.066 1.220", "H 2.720 1.141 1.123"], "intermediate 1": ["O -0.005 -0.600 1.997", "Si -1.470 0.248 2.054", "O -2.402 0.238 3.461", "O -2.305 -1.246 1.481", "Si -3.426 -1.678 0.407", "O -3.660 -0.415 -0.648", "Si -3.001 1.096 -0.544", "O -1.991 1.144 0.727", "O 0.540 3.248 0.792", "C 0.976 0.439 -1.298", "N 1.137 -0.975 -1.772", "C 2.153 -1.672 -0.917", "C -0.176 -1.691 -1.668", "C 1.597 -0.977 -3.198", "O 3.110 2.359 0.772", "O -0.613 1.683 2.606", "O 2.622 0.123 2.424", "H -0.121 -1.515 1.704", "H -3.003 -0.520 3.488", "H -4.729 -1.976 1.052", "H -2.991 -2.854 -0.384", "H -4.092 2.079 -0.363", "H -2.260 1.380 -1.791", "H 0.097 3.064 -0.050", "H 0.637 0.418 -0.259", "H 0.233 0.935 -1.933", "H 1.945 0.943 -1.375", "H 2.259 -2.703 -1.273", "H 3.106 -1.136 -1.005", "H 1.803 -1.656 0.120", "H -0.912 -1.162 -2.285", "H -0.044 -2.718 -2.026", "H -0.485 -1.691 -0.618", "H 1.715 -2.017 -3.525", "H 2.555 -0.446 -3.255", "H 0.841 -0.468 -3.808", "H 2.189 2.729 0.748", "H 3.635 3.027 1.237", "H 0.090 2.648 1.456", "H -0.033 1.523 3.362", "H 1.677 -0.103 2.260", "H 2.803 0.896 1.846"], "saddle 2": ["O 0.998 3.081 1.371", "Si 1.671 1.666 0.712", "O 0.738 1.720 -0.647", "O 1.218 0.608 1.891", "Si 1.518 -0.771 2.706", "O 2.447 -1.762 1.784", "Si 3.170 -1.473 0.307", "O 2.632 -0.089 -0.300", "O 3.249 2.175 0.709", "C -2.871 -2.462 -0.367", "N -1.825 -1.400 -0.524", "C -0.464 -2.021 -0.432", "C -1.980 -0.739 -1.860", "C -1.984 -0.377 0.561", "O 1.604 0.010 -2.686", "O -1.777 3.148 1.628", "O -1.720 2.821 -1.190", "H 1.377 3.348 2.219", "H 0.947 1.115 -1.390", "H 2.242 -0.459 3.959", "H 0.235 -1.440 3.003", "H 4.638 -1.471 0.557", "H 2.843 -2.638 -0.557", "H 3.817 1.501 0.303", "H -2.743 -2.934 0.615", "H -3.859 -1.992 -0.439", "H -2.740 -3.201 -1.166", "H -0.370 -2.512 0.543", "H 0.284 -1.229 -0.538", "H -0.360 -2.754 -1.240", "H -2.977 -0.285 -1.910", "H -1.866 -1.501 -2.640", "H -1.206 0.028 -1.960", "H -1.870 -0.877 1.529", "H -2.981 0.070 0.473", "H -1.211 0.385 0.432", "H 2.184 0.506 -3.282", "H 2.141 -0.133 -1.850", "H -0.793 3.123 1.639", "H -1.969 3.073 0.670", "H -0.816 2.462 -1.023", "H -1.574 3.680 -1.613"], "the products' complex": ["O -0.559 2.958 1.529", "Si 0.731 1.969 1.372", "O 0.893 1.475 -0.170", "O 0.526 0.660 2.333", "Si 1.102 -0.795 2.821", "O 1.616 -1.677 1.549", "Si 2.650 -1.686 0.242", "O 2.762 -0.241 -0.446", "O 2.015 2.847 1.862", "C -3.468 -1.912 -0.890", "N -2.465 -0.922 -0.382", "C -1.114 -1.241 -0.950", "C -2.871 0.460 -0.798", "C -2.407 -0.992 1.114", "O 2.087 -0.091 -3.101", "O -0.036 1.811 -2.703", "O 4.195 1.623 0.813", "H -1.444 2.579 1.422", "H 1.617 0.763 -0.329", "H 2.224 -0.567 3.761", "H -0.005 -1.521 3.472", "H 3.966 -2.160 0.754", "H 2.091 -2.716 -0.673", "H 2.887 2.510 1.519", "H -3.154 -2.915 -0.578", "H -4.447 -1.667 -0.462", "H -3.501 -1.844 -1.984", "H -1.178 -1.199 -2.043", "H -0.828 -2.246 -0.620", "H -0.401 -0.496 -0.584", "H -3.862 0.672 -0.380", "H -2.899 0.500 -1.893", "H -2.133 1.171 -0.412", "H -1.680 -0.254 1.468", "H -2.096 -2.002 1.404", "H -3.404 -0.768 1.512", "H 1.353 0.556 -3.073", "H 2.369 -0.170 -2.155", "H 0.221 1.798 -1.750", "H 0.218 2.690 -3.020", "H 3.738 0.901 0.288", "H 4.690 2.141 0.162"]}, "run_times": ["search by a learned potential (OrbMol-v2) plus a model of solvation (42 atoms): 1,279 s on 32 vCPUs (AMD EPYC).", "convergence of saddles, with the descents to their ends, by B3LYP-D4 in C-PCM water, in PySCF, 2 runs (42 atoms): 1,916 to 2,125 s each on 16 vCPUs (AMD EPYC).", "relaxation of the lowest candidates by B3LYP-D4 in C-PCM water, in PySCF, 3 runs (42 atoms): 947 to 1,220 s each on 16 vCPUs (AMD EPYC).", "vibrations by B3LYP-D4 in C-PCM water, in PySCF, 10 runs (42 atoms): 1,173 to 1,917 s each on 32 vCPUs (AMD EPYC, Intel Xeon).", "search by a learned potential (OrbMol-v2) plus a model of solvation, 3 runs (14 to 28 atoms): 96 to 2,044 s each on 16 vCPUs (AMD EPYC, Intel Xeon).", "relaxation of the lowest candidates by B3LYP-D4 in C-PCM water, in PySCF, 3 runs (14 to 28 atoms): 115 to 419 s each on 8 vCPUs (AMD EPYC, Intel Xeon).", "vibrations by B3LYP-D4 in C-PCM water, in PySCF, 3 runs (14 to 28 atoms): 163 to 659 s each on 16 vCPUs (AMD EPYC).", "search by a learned potential (OrbMol-v2) plus a model of solvation (3 atoms): 10 s on 4 vCPUs (AMD EPYC).", "relaxation of the lowest candidates by B3LYP-D4 in C-PCM water, in PySCF (3 atoms): 17 s on 4 vCPUs (AMD EPYC).", "vibrations by B3LYP-D4 in C-PCM water, in PySCF (3 atoms): 7 s on 4 vCPUs (AMD EPYC).", "def2-TZVPD single points in PySCF, in four functionals in SMD water, and in ωB97M-V also in C-PCM and a vacuum, 5 runs (42 atoms): 1,166 to 1,289 s each on 16 vCPUs (AMD EPYC, Intel Xeon).", "def2-TZVPD single points in PySCF, in four functionals in SMD water, and in ωB97M-V also in C-PCM and a vacuum, 4 runs (3 to 28 atoms): 18 to 758 s each on 4 vCPUs (AMD EPYC)."]}